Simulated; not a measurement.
{"formula": "C10H12Co2N2O10", "space_group": "P2_1/c", "property": "magnetic ground state among collinear orders", "method": {"name": "r²SCAN+rVV10", "program": "dft", "known_error": "On insulators without a U in our tests, it told rightly whether a magnet has a net moment or is an antiferromagnet in 124 of 135, missed measured ordered moments by 0.4 μB on average, and gave an order to 9 of 22 that really have none. Its competing phases and elements may have used any of our builds. Put on one zero, their energies agreed within 0.13 meV per atom in nine of ten, but about one magnetic run in fifty ended in another state."}, "notes": ["The moments are spins alone, and a site's is that within a sphere whose radius is about 0.4 of its atom's shortest bond.", "A label such as O1 counts that element's sites, in the structure's order.", "Without a U, the gap in r²SCAN+rVV10 of a compound with moments on an open d shell can be several times too narrow."], "caution": "Some of these results are doubtful; see the notes after them.", "structure": {"cell": {"a": 6.803, "b": 13.994, "c": 9.857, "beta": 131.42}, "sites": [["N", "4e", 0.0997, 0.071, 0.4595], ["H", "4e", 0.0425, 0.5389, 0.5974], ["H", "4e", 0.2008, 0.089, 0.9057], ["H", "4e", 0.2574, 0.6389, 0.1758], ["H", "4e", 0.4361, 0.5118, 0.1052], ["H", "4e", 0.4267, 0.2105, 0.8058], ["H", "4e", 0.359, 0.7056, 0.4767], ["Co", "4e", 0.2649, 0.1885, 0.4222], ["C", "4e", 0.0481, 0.1049, 0.9109], ["C", "4e", 0.1411, 0.5766, 0.0968], ["C", "4e", 0.1842, 0.1564, 0.0884], ["C", "4e", 0.1556, 0.6647, 0.7547], ["C", "4e", 0.2405, 0.5064, 0.0571], ["O", "4e", 0.0942, 0.7471, 0.771], ["O", "4e", 0.1899, 0.1173, 0.2056], ["O", "4e", 0.2917, 0.2364, 0.1121], ["O", "4e", 0.3781, 0.6281, 0.8709], ["O", "4e", 0.4563, 0.194, 0.9155]], "relaxed_in": "r²SCAN+rVV10", "starting_structure": "a measured one from the Crystallography Open Database"}, "values": {"magnetic_order": "antiferromagnetic", "kind_of_order_is_decided_in_this_method": true, "net_moment_μB_per_formula_unit": 0.0, "site_moments_μB": {"N": [0.04, -0.04], "Co": [2.59, -2.59], "O1": [0.03, -0.03], "O3": [0.03, -0.03]}, "list_of_orders": [{"order": "the ground state's order (spins opposed in none of the Co–Co pairs at 5.22 Å, all at 5.40 Å and none at 5.82 Å)", "energy_meV_per_magnetic_atom": -2.4}, {"order": "spins opposed in half of the Co–Co pairs at 5.22 Å, half at 5.40 Å and all at 5.82 Å", "energy_meV_per_magnetic_atom": -2.4}, {"order": "spins opposed in all of the Co–Co pairs at 5.22 Å, none at 5.40 Å and none at 5.82 Å", "energy_meV_per_magnetic_atom": -2.3}, {"order": "spins opposed in all of the Co–Co pairs at 5.22 Å, all at 5.40 Å and all at 5.82 Å", "energy_meV_per_magnetic_atom": -1.5}, {"order": "parallel spins", "energy_meV_per_magnetic_atom": 0}]}, "ground_state": {"method": "r²SCAN+rVV10", "program": "dft", "energy_above_hull_meV_per_atom": 148}, "notes_on_the_results": {"notes": ["By their coarse meshes of k-points, the list's energies can be several meV off.", "Its volume ends 6% smaller than in the measured structure from which it began.", "Spins are parallel out to 5.22 Å, and opposed in all of the Co–Co pairs at 5.40 Å and in none at 5.82 Å. The spins form (100) layers 2.4 to 2.7 Å apart, two up and two down.", "This is the lowest state found from 14 collinear starts. The list's distances and energies, per Co, are from rougher runs with fewer k-points, on the structure relaxed from parallel spins. With the full k-points, and relaxed only where that promised a gain, this state lies 2.4 meV per Co below parallel spins. Relaxing this order promised next to no gain, so its structure is the one to which the parallel start relaxed. The list leaves out further states, from −1.4 up."]}}